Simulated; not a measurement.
{"material": "TaB on BeTe(001)", "family": "metallic compounds on III–V and II–VI semiconductors", "design": {"semiconductor": "BeTe", "face": "(001)", "contact": "TaB"}, "name": "TaB on BeTe(001)", "semiconductor": "BeTe", "semiconductor_face": "(001)", "contact": "TaB", "contact_structure": "relaxed from COD 2310099", "contact_space_group": "Cmcm", "spin": "none, so any magnetic order is left out", "terminating_element": null, "segregated_element": null, "method": "Periodic cells of alternating semiconductor and contact, each with two interfaces and its own orientation of the contact, which takes the strain. The learned potential PET-MAD chose each cell's endings and arrangement. Our DFT code then relaxed all but the semiconductor's middle in r²SCAN (PAW, 480 eV). A barrier joins r²SCAN's Fermi level to the bulk's HSE06 band edges through the electrostatic potential in that middle, with spin–orbit coupling in the valence edge. It and the interface energy are means of the cell's two interfaces. The interface energy is against the bulk semiconductor and the strained contact, whose strain energy is the learned potential's, at the chemical potentials given, which are in the middle of any range that is left free, and against the pure element for any added atoms. That with no reservoir has each cell at the potentials that favour it least, of those that the two crystals allow. A relaxation has settled once its forces are under 0.12 eV/Å and the next step promises under 0.03 eV, or once they are under 0.35 eV/Å and two steps have gained under 0.03 eV.", "check_against_measurements": {"summary": "This method failed its comparison with measurements on such contacts. Against 47 published barriers of cleanly laid contacts on III–V crystals, nearly all pure metals and two on an antimony-covered face, it was 0.30 eV off (root mean square), and 0.19 eV too low on average. The difference between two contacts on one crystal was 0.22 eV off, which is worse than the 0.17 eV of predicting none, though the difference between two semiconductors under one metal did beat that. These compounds, the ordered alloys and interface energies are unchecked. So these values are this method's, and aren't known to be a real contact's.", "properties": {}}, "notes": ["every interface is clean and at 0 K; the search lets the outer 3 to 4 Å of each crystal mix, which for a reactive metal can take up most or all of the contact, as that may be only 11 Å thick", "the search is short and can miss the lowest arrangement, and the barriers have no image lowering or band bending", "the k-mesh is shifted to leave out the zone's centre, so states at a band's very edge aren't sampled; a negative barrier means that the Fermi level lies in the band, and its size is rough", "VASP supplied the band edges' small steps from the k-mesh to the true extrema, and the spin–orbit shift", "the comparison with measurements above has no II–VI crystal; in a separate one, electron barriers on ZnS, ZnTe and CdTe were nearly 0.4 eV too low"], "caution": "Some of these results are doubtful; see the notes after them.", "electron_barrier_eV": 1.86, "hole_barrier_eV": 0.55, "hse06_band_gap_eV": 2.41, "interface_energy_J_per_m2": 2.36, "interface_energy_with_no_reservoir_J_per_m2": 2.8, "values_are": "means over the cells", "cells_without_a_result": 0, "barrier_standard_error_eV": 0.3, "barrier_standard_error_is": "from the difference between a cell's two interfaces", "chemical_potentials_against_the_elements_eV": {"Be": -0.47, "Te": -0.47, "Ta": -0.88, "B": -0.88}, "cells": [{"contact_face": "(010)", "contact_strains_percent": [0.3, -3.5], "area_angstrom2": 80.1, "formula": "B49Be40Ta48Te46", "electron_barrier_eV": 1.69, "hole_barrier_eV": 0.72, "interface_energy_J_per_m2": 2.27, "rough_electron_barriers_at_the_semiconductors_upper_and_lower_faces_from_the_field_in_its_middle_eV": [1.09, 2.28], "k_mesh": [4, 4, 1], "largest_force_eV_per_angstrom": 0.114, "relaxation_settled": true, "thickest_mixed_layer_angstrom": 0.0, "contact_atoms": 97, "contact_atoms_over_3.6_angstrom_from_the_semiconductors": 67, "structure_from_the_learned_potential": {"lattice_angstrom": [[4.002, 8.005, 0.0], [-8.005, 4.002, 0.0], [-2.042, 4.061, 38.839]], "species": ["Ta", "Ta", "Ta", "Ta", "Ta", "Ta", "Ta", "Ta", "B", "B", "B", "B", "B", "B", "B", "B", "B", "B", "B", "B", "B", "B", "B", "B", "Ta", "Ta", "Ta", "Ta", "Ta", "Ta", "Ta", "Ta", "B", "Be", "Te", "Te", "Te", "Te", "Te", "Be", "Be", "Be", "Be", "Te", "Te", "Te", "Te", "Te", "Be", "Be", "Be", "Be", "Be", "Te", "Te", "Te", "Te", "Te", "Be", "Be", "Be", "Be", "Be", "Te", "Te", "Te", "Te", "Te", "Be", "Be", "Be", "Be", "Be", "Te", "Te", "Te", "Te", "Te", "Be", "Be", "Be", "Be", "Be", "Te", "Te", "Te", "Te", "Te", "Be", "Be", "Be", "Be", "Be", "Te", "Te", "Te", "Te", "Te", "Be", "Be", "Be", "Be", "Be", "Te", "Te", "Te", "Te", "Te", "Be", "Be", "Be", "Be", "Be", "Te", "Te", "Te", "Te", "Te", "Te", "Ta", "Ta", "Ta", "Ta", "Ta", "Ta", "Ta", "Ta", "B", "B", "B", "B", "B", "B", "B", "B", "B", "B", "B", "B", "B", "B", "B", "B", "Ta", "Ta", "Ta", "Ta", "Ta", "Ta", "Ta", "Ta", "Ta", "Ta", "Ta", "Ta", "Ta", "Ta", "Ta", "Ta", "B", "B", "B", "B", "B", "B", "B", "B", "B", "B", "B", "B", "B", "B", "B", "B", "Ta", "Ta", "Ta", "Ta", "Ta", "Ta", "Ta", "Ta"], "cartesian_positions_angstrom": [[-1.463, 2.421, -16.326], [-2.474, 5.466, -16.318], [3.534, 7.444, -16.287], [-0.47, 9.442, -16.286], [-5.481, 4.454, -16.28], [-3.461, 8.446, -16.276], [0.546, 6.447, -16.271], [1.555, 3.443, -16.26], [-3.486, 3.439, -15.599], [-0.44, 4.451, -15.585], [0.534, 1.437, -15.523], [-2.469, 10.457, -15.501], [-1.456, 7.449, -15.496], [1.532, 8.44, -15.495], [2.538, 5.441, -15.48], [-4.457, 6.44, -15.486], [-1.962, 3.944, -14.705], [-3.972, 9.952, -14.589], [-4.996, 2.97, -14.54], [-1.006, 0.921, -14.53], [0.041, 7.95, -14.516], [-2.924, 6.952, -14.513], [-5.963, 5.936, -14.497], [1.057, 4.924, -14.484], [-0.032, 2.931, -13.748], [-2.981, 2.028, -13.737], [-0.968, 5.872, -13.717], [-3.894, 4.916, -13.704], [-1.939, 8.996, -13.689], [-7.047, 3.964, -13.674], [2.032, 6.91, -13.654], [-4.884, 7.944, -13.644], [-1.951, 3.94, -13.018], [1.04, 4.746, -12.53], [-3.818, 9.969, -11.737], [-4.161, 6.259, -11.282], [0.167, 1.673, -11.277], [-0.129, 9.92, -11.241], [0.259, 6.425, -11.206], [-2.027, 6.12, -9.997], [-1.956, 1.831, -9.894], [-2.068, 10.004, -9.764], [-6.013, 6.015, -9.729], [-1.975, 4.016, -8.668], [1.996, 4.067, -8.533], [-2.025, 7.998, -8.445], [2.037, 7.956, -8.455], [-6.019, 3.977, -8.413], [0.041, 4.009, -7.14], [-3.945, 3.985, -7.11], [0.067, 8.021, -7.074], [-4.098, 7.984, -7.074], [3.954, 8.03, -7.013], [0.014, 10.015, -5.659], [-3.994, 5.978, -5.668], [-4.007, 9.994, -5.64], [-0.004, 2.037, -5.646], [-0.011, 6.0, -5.672], [2.001, 6.004, -4.245], [-2.001, 2.001, -4.245], [-2.001, 6.004, -4.245], [-2.001, 10.006, -4.245], [-6.004, 6.004, -4.245], [2.001, 8.005, -2.83], [-2.001, 4.002, -2.83], [-2.001, 8.005, -2.83], [-6.004, 4.002, -2.83], [-6.004, 8.005, -2.83], [-4.002, 8.005, -1.415], [0.0, 0.0, -1.415], [0.0, 4.002, -1.415], [0.0, 8.005, -1.415], [-4.002, 4.002, -1.415], [-4.002, 10.006, 0.0], [0.0, 2.001, 0.0], [0.0, 6.004, 0.0], [0.0, 10.006, 0.0], [-4.002, 6.004, 0.0], [-2.001, 6.004, 1.415], [-2.001, 10.006, 1.415], [-6.004, 6.004, 1.415], [2.001, 6.004, 1.415], [-2.001, 2.001, 1.415], [-2.001, 8.005, 2.83], [-6.004, 4.002, 2.83], [-6.004, 8.005, 2.83], [2.001, 8.005, 2.83], [-2.001, 4.002, 2.83], [0.0, 4.002, 4.245], [0.0, 8.005, 4.245], [-4.002, 4.002, 4.245], [-4.002, 8.005, 4.245], [4.002, 8.005, 4.245], [-0.001, 6.003, 5.644], [-0.009, 9.981, 5.653], [-3.985, 6.032, 5.703], [-4.021, 9.975, 5.703], [0.008, 2.023, 5.654], [-2.003, 2.0, 7.026], [1.939, 6.003, 7.084], [-1.942, 6.005, 7.084], [-1.989, 9.931, 7.081], [-6.019, 6.078, 7.083], [-6.004, 4.0, 8.362], [-2.065, 3.982, 8.461], [2.062, 8.022, 8.465], [-1.899, 7.923, 8.621], [1.896, 4.082, 8.622], [-3.878, 11.846, 9.838], [-4.129, 4.162, 9.839], [-4.003, 8.006, 9.966], [0.195, 8.275, 9.973], [-0.205, 3.733, 9.975], [-4.687, 6.091, 11.275], [-3.318, 9.917, 11.279], [-0.163, 1.624, 11.394], [-3.834, 2.372, 11.395], [-1.466, 5.289, 11.886], [1.461, 6.705, 11.885], [-1.535, 10.448, 13.677], [-6.478, 5.555, 13.679], [-3.465, 6.446, 13.773], [-4.548, 9.558, 13.775], [2.503, 8.537, 13.778], [-2.513, 3.466, 13.78], [-0.519, 7.418, 13.795], [0.513, 4.584, 13.796], [-4.514, 4.466, 14.526], [-3.502, 11.536, 14.528], [-5.497, 7.524, 14.55], [-2.519, 8.479, 14.55], [-0.49, 2.532, 14.579], [0.478, 9.468, 14.58], [-1.507, 5.483, 14.708], [1.496, 6.518, 14.71], [-6.009, 4.0, 15.482], [-4.008, 8.002, 15.529], [1.01, 3.009, 15.538], [-1.021, 8.993, 15.538], [-3.006, 4.982, 15.584], [2.995, 7.021, 15.584], [-2.006, 1.999, 15.589], [-0.006, 6.002, 15.637], [-3.011, 10.013, 16.308], [-5.004, 5.993, 16.308], [0.011, 1.006, 16.316], [-4.022, 2.992, 16.317], [-0.996, 3.989, 16.362], [0.987, 8.014, 16.362], [-2.014, 7.007, 16.36], [2.004, 4.997, 16.361], [-1.011, 9.008, 18.174], [-0.005, 6.003, 18.191], [3.003, 7.008, 18.175], [-4.007, 8.004, 18.169], [-3.012, 4.997, 18.174], [-2.006, 2.0, 18.172], [1.001, 2.997, 18.173], [-6.009, 4.0, 18.164], [-2.006, 7.002, 18.929], [-1.004, 3.999, 18.932], [1.998, 5.004, 18.929], [-5.007, 5.999, 18.92], [-4.008, 2.998, 18.925], [0.996, 8.007, 18.934], [-0.003, 1.0, 18.924], [-3.006, 10.007, 18.923], [-0.506, 7.507, 19.972], [0.496, 4.5, 19.971], [-4.506, 9.505, 19.959], [-3.506, 6.503, 19.957], [-2.506, 3.5, 19.964], [2.497, 8.506, 19.965], [-6.508, 5.5, 19.96], [-1.505, 10.506, 19.961], [-1.504, 5.502, 20.719], [-0.504, 2.499, 20.716], [-5.511, 7.502, 20.709], [-4.511, 4.496, 20.71], [0.496, 9.507, 20.721], [1.497, 6.508, 20.719], [-3.502, 11.51, 20.714], [-2.501, 8.508, 20.714]]}, "structure_relaxed_in_r2scan": {"lattice_angstrom": [[4.002, 8.005, 0.0], [-8.005, 4.002, 0.0], [-2.041, 4.066, 38.878]], "species": ["Ta", "Ta", "Ta", "Ta", "Ta", "Ta", "Ta", "Ta", "B", "B", "B", "B", "B", "B", "B", "B", "B", "B", "B", "B", "B", "B", "B", "B", "Ta", "Ta", "Ta", "Ta", "Ta", "Ta", "Ta", "Ta", "B", "Be", "Te", "Te", "Te", "Te", "Te", "Be", "Be", "Be", "Be", "Te", "Te", "Te", "Te", "Te", "Be", "Be", "Be", "Be", "Be", "Te", "Te", "Te", "Te", "Te", "Be", "Be", "Be", "Be", "Be", "Te", "Te", "Te", "Te", "Te", "Be", "Be", "Be", "Be", "Be", "Te", "Te", "Te", "Te", "Te", "Be", "Be", "Be", "Be", "Be", "Te", "Te", "Te", "Te", "Te", "Be", "Be", "Be", "Be", "Be", "Te", "Te", "Te", "Te", "Te", "Be", "Be", "Be", "Be", "Be", "Te", "Te", "Te", "Te", "Te", "Be", "Be", "Be", "Be", "Be", "Te", "Te", "Te", "Te", "Te", "Te", "Ta", "Ta", "Ta", "Ta", "Ta", "Ta", "Ta", "Ta", "B", "B", "B", "B", "B", "B", "B", "B", "B", "B", "B", "B", "B", "B", "B", "B", "Ta", "Ta", "Ta", "Ta", "Ta", "Ta", "Ta", "Ta", "Ta", "Ta", "Ta", "Ta", "Ta", "Ta", "Ta", "Ta", "B", "B", "B", "B", "B", "B", "B", "B", "B", "B", "B", "B", "B", "B", "B", "B", "Ta", "Ta", "Ta", "Ta", "Ta", "Ta", "Ta", "Ta"], "cartesian_positions_angstrom": [[-1.458, 2.41, -16.336], [-2.474, 5.464, -16.33], [3.535, 7.439, -16.3], [-0.467, 9.435, -16.298], [-5.476, 4.446, -16.288], [-3.464, 8.437, -16.288], [0.539, 6.444, -16.291], [1.553, 3.434, -16.268], [-3.482, 3.429, -15.59], [-0.452, 4.442, -15.582], [0.529, 1.424, -15.498], [-2.467, 10.448, -15.502], [-1.457, 7.446, -15.491], [1.53, 8.436, -15.505], [2.539, 5.438, -15.489], [-4.454, 6.434, -15.469], [-1.961, 3.931, -14.703], [-3.968, 9.937, -14.612], [-4.988, 2.974, -14.523], [-1.014, 0.92, -14.507], [0.05, 7.951, -14.54], [-2.918, 6.947, -14.496], [-5.966, 5.931, -14.5], [1.048, 4.921, -14.484], [-0.029, 2.936, -13.741], [-2.977, 2.021, -13.741], [-0.974, 5.855, -13.733], [-3.873, 4.909, -13.715], [-1.937, 8.984, -13.694], [-7.066, 3.95, -13.653], [2.034, 6.915, -13.682], [-4.886, 7.933, -13.631], [-1.951, 3.931, -12.98], [1.039, 4.736, -12.488], [-3.781, 9.958, -11.731], [-4.163, 6.213, -11.265], [0.144, 1.685, -11.258], [-0.073, 9.963, -11.213], [0.192, 6.54, -11.275], [-2.098, 6.113, -9.937], [-1.925, 1.842, -9.851], [-2.046, 10.01, -9.767], [-6.023, 6.009, -9.74], [-1.965, 4.018, -8.637], [1.986, 4.062, -8.527], [-2.024, 8.011, -8.436], [2.034, 7.946, -8.443], [-6.016, 3.983, -8.413], [0.044, 4.009, -7.12], [-3.949, 3.987, -7.101], [0.066, 8.021, -7.063], [-4.102, 7.99, -7.071], [3.958, 8.023, -7.013], [0.011, 10.016, -5.652], [-3.994, 5.986, -5.663], [-4.008, 9.994, -5.638], [-0.004, 2.03, -5.642], [-0.007, 6.003, -5.662], [2.001, 6.004, -4.245], [-2.001, 2.001, -4.245], [-2.001, 6.004, -4.245], [-2.001, 10.006, -4.245], [-6.004, 6.004, -4.245], [2.001, 8.005, -2.83], [-2.001, 4.002, -2.83], [-2.001, 8.005, -2.83], [-6.004, 4.002, -2.83], [-6.004, 8.005, -2.83], [-4.002, 8.005, -1.415], [0.0, 0.0, -1.415], [0.0, 4.002, -1.415], [0.0, 8.005, -1.415], [-4.002, 4.002, -1.415], [-4.002, 10.006, 0.0], [0.0, 2.001, 0.0], [0.0, 6.004, 0.0], [0.0, 10.006, 0.0], [-4.002, 6.004, 0.0], [-2.001, 6.004, 1.415], [-2.001, 10.006, 1.415], [-6.004, 6.004, 1.415], [2.001, 6.004, 1.415], [-2.001, 2.001, 1.415], [-2.001, 8.005, 2.83], [-6.004, 4.002, 2.83], [-6.004, 8.005, 2.83], [2.001, 8.005, 2.83], [-2.001, 4.002, 2.83], [0.0, 4.002, 4.245], [0.0, 8.005, 4.245], [-4.002, 4.002, 4.245], [-4.002, 8.005, 4.245], [4.002, 8.005, 4.245], [-0.0, 6.003, 5.637], [-0.004, 9.987, 5.652], [-3.99, 6.027, 5.694], [-4.014, 9.982, 5.694], [0.005, 2.02, 5.652], [-2.001, 2.001, 7.03], [1.945, 6.009, 7.07], [-1.945, 5.998, 7.071], [-1.986, 9.944, 7.076], [-6.018, 6.066, 7.076], [-6.003, 4.002, 8.381], [-2.065, 3.984, 8.464], [2.064, 8.023, 8.464], [-1.896, 7.926, 8.582], [1.897, 4.081, 8.582], [-3.882, 11.854, 9.859], [-4.123, 4.155, 9.86], [-4.002, 8.005, 9.897], [0.183, 8.292, 9.958], [-0.184, 3.714, 9.956], [-4.661, 6.114, 11.251], [-3.344, 9.897, 11.25], [-0.17, 1.662, 11.41], [-3.834, 2.34, 11.411], [-1.475, 5.307, 11.904], [1.47, 6.696, 11.899], [-1.557, 10.467, 13.682], [-6.458, 5.537, 13.684], [-3.46, 6.448, 13.766], [-4.552, 9.556, 13.764], [2.501, 8.533, 13.784], [-2.507, 3.471, 13.787], [-0.522, 7.427, 13.775], [0.521, 4.579, 13.778], [-4.496, 4.48, 14.541], [-3.516, 11.527, 14.542], [-5.497, 7.519, 14.535], [-2.514, 8.488, 14.533], [-0.491, 2.527, 14.577], [0.484, 9.476, 14.575], [-1.494, 5.494, 14.72], [1.487, 6.512, 14.719], [-6.007, 4.001, 15.478], [-4.005, 8.003, 15.52], [1.009, 3.001, 15.517], [-1.015, 9.002, 15.517], [-3.005, 4.99, 15.583], [3.0, 7.014, 15.581], [-2.003, 1.999, 15.588], [-0.004, 6.002, 15.641], [-3.009, 10.007, 16.325], [-5.003, 5.999, 16.326], [0.011, 0.998, 16.332], [-4.02, 3.0, 16.33], [-0.994, 3.99, 16.371], [0.988, 8.013, 16.371], [-2.01, 7.018, 16.369], [2.005, 4.986, 16.368], [-1.007, 9.005, 18.19], [-0.004, 6.002, 18.197], [2.999, 7.008, 18.187], [-4.005, 8.004, 18.183], [-3.006, 4.997, 18.186], [-2.005, 2.0, 18.186], [1.0, 2.999, 18.191], [-6.007, 4.0, 18.175], [-2.006, 7.002, 18.948], [-1.004, 4.0, 18.949], [1.999, 5.003, 18.946], [-5.008, 6.0, 18.939], [-4.006, 2.998, 18.942], [0.996, 8.005, 18.953], [-0.002, 0.999, 18.94], [-3.006, 10.005, 18.941], [-0.505, 7.504, 19.985], [0.499, 4.5, 19.983], [-4.505, 9.505, 19.979], [-3.504, 6.503, 19.977], [-2.503, 3.499, 19.983], [2.497, 8.506, 19.986], [-6.506, 5.501, 19.979], [-1.505, 10.506, 19.979], [-1.502, 5.499, 20.74], [-0.503, 2.501, 20.74], [-5.509, 7.503, 20.734], [-4.508, 4.495, 20.734], [0.498, 9.504, 20.745], [1.495, 6.506, 20.743], [-3.503, 11.51, 20.734], [-2.501, 8.504, 20.739]]}}, {"contact_face": "(130)", "contact_strains_percent": [0.3, -3.5], "area_angstrom2": 80.1, "formula": "B45Be40Ta48Te45", "electron_barrier_eV": 2.04, "hole_barrier_eV": 0.37, "interface_energy_J_per_m2": 2.46, "k_mesh": [4, 4, 1], "largest_force_eV_per_angstrom": 0.03, "relaxation_settled": true, "thickest_mixed_layer_angstrom": 0.0, "contact_atoms": 93, "contact_atoms_over_3.6_angstrom_from_the_semiconductors": 64, "structure_from_the_learned_potential": {"lattice_angstrom": [[4.002, 8.005, 0.0], [-8.005, 4.002, 0.0], [-0.9, 5.206, 38.376]], "species": ["B", "B", "B", "B", "Ta", "Ta", "Ta", "Ta", "Ta", "Ta", "Ta", "Ta", "B", "B", "B", "B", "B", "B", "B", "B", "Ta", "Ta", "Ta", "Ta", "Ta", "Ta", "B", "Ta", "Ta", "B", "B", "Be", "Te", "Te", "Te", "Te", "Te", "Be", "Be", "Be", "Be", "Te", "Te", "Te", "Te", "Te", "Be", "Be", "Be", "Be", "Be", "Te", "Te", "Te", "Te", "Te", "Be", "Be", "Be", "Be", "Be", "Te", "Te", "Te", "Te", "Te", "Be", "Be", "Be", "Be", "Be", "Te", "Te", "Te", "Te", "Te", "Be", "Be", "Be", "Be", "Be", "Te", "Te", "Te", "Te", "Te", "Be", "Be", "Be", "Be", "Be", "Te", "Te", "Te", "Te", "Te", "Be", "Be", "Be", "Be", "Be", "Te", "Te", "Te", "Te", "Te", "Be", "Be", "Be", "Be", "Te", "Te", "Te", "Te", "Te", "Be", "Ta", "Ta", "B", "Ta", "Ta", "B", "Ta", "Ta", "Ta", "Ta", "B", "B", "B", "B", "B", "B", "B", "B", "Ta", "Ta", "Ta", "Ta", "Ta", "Ta", "Ta", "Ta", "B", "B", "B", "B", "B", "B", "B", "B", "Ta", "Ta", "Ta", "Ta", "Ta", "Ta", "Ta", "Ta", "B", "B", "B", "B", "B", "B", "B", "B", "Ta", "Ta", "Ta", "Ta", "Ta", "Ta", "Ta", "Ta", "B", "B", "B", "B"], "cartesian_positions_angstrom": [[-3.136, 10.41, -16.283], [1.86, 5.427, -16.25], [-4.151, 3.4, -16.251], [-1.159, 4.425, -16.23], [-0.408, 2.219, -16.034], [0.6, 9.209, -16.03], [-5.414, 7.209, -16.025], [-2.419, 8.193, -16.022], [2.854, 7.501, -15.825], [-6.165, 4.478, -15.809], [-3.206, 5.479, -15.754], [-0.169, 6.489, -15.685], [-4.434, 9.268, -15.473], [-1.41, 10.238, -15.469], [-2.43, 3.265, -15.435], [0.57, 4.277, -15.418], [0.123, 0.681, -14.236], [1.225, 7.772, -14.216], [-2.044, 6.671, -14.173], [-4.941, 5.644, -14.117], [-3.13, 10.438, -13.894], [1.847, 5.482, -13.841], [-4.176, 3.422, -13.83], [-1.147, 4.467, -13.806], [1.124, 2.695, -13.595], [-0.847, 8.528, -13.528], [2.842, 7.584, -13.532], [-1.858, 1.714, -13.509], [-3.963, 7.734, -13.492], [-6.22, 4.521, -13.482], [-3.214, 5.551, -13.369], [-7.822, 4.325, -12.297], [-0.063, 6.212, -11.572], [-3.976, 2.07, -11.34], [-3.973, 5.978, -11.26], [-3.867, 9.757, -11.226], [-0.161, 2.394, -11.174], [1.93, 5.991, -9.956], [-1.966, 6.0, -9.91], [-2.096, 2.064, -9.737], [-1.995, 9.948, -9.641], [1.993, 4.002, -8.586], [2.01, 7.995, -8.528], [-6.014, 4.046, -8.567], [-2.025, 4.06, -8.419], [-1.945, 7.925, -8.413], [-4.074, 8.029, -7.1], [-3.936, 11.983, -7.103], [0.073, 4.013, -7.096], [-4.096, 4.018, -7.078], [0.048, 7.985, -7.023], [0.005, 10.01, -5.66], [-4.023, 6.018, -5.664], [-4.002, 10.007, -5.66], [0.006, 1.994, -5.681], [0.015, 5.988, -5.639], [2.001, 6.004, -4.245], [-2.001, 2.001, -4.245], [-2.001, 6.004, -4.245], [-2.001, 10.006, -4.245], [-6.004, 6.004, -4.245], [2.001, 8.005, -2.83], [-2.001, 4.002, -2.83], [-2.001, 8.005, -2.83], [-6.004, 4.002, -2.83], [-6.004, 8.005, -2.83], [-4.002, 8.005, -1.415], [0.0, 0.0, -1.415], [0.0, 4.002, -1.415], [0.0, 8.005, -1.415], [-4.002, 4.002, -1.415], [-4.002, 10.006, 0.0], [0.0, 2.001, 0.0], [0.0, 6.004, 0.0], [0.0, 10.006, 0.0], [-4.002, 6.004, 0.0], [-2.001, 6.004, 1.415], [-2.001, 10.006, 1.415], [-6.004, 6.004, 1.415], [2.001, 6.004, 1.415], [-2.001, 2.001, 1.415], [-2.001, 8.005, 2.83], [-6.004, 4.002, 2.83], [-6.004, 8.005, 2.83], [2.001, 8.005, 2.83], [-2.001, 4.002, 2.83], [0.0, 4.002, 4.245], [0.0, 8.005, 4.245], [-4.002, 4.002, 4.245], [-4.002, 8.005, 4.245], [4.002, 8.005, 4.245], [0.004, 6.007, 5.664], [-0.029, 10.008, 5.66], [-3.975, 5.99, 5.651], [-4.002, 10.017, 5.674], [-0.01, 1.996, 5.644], [-5.998, 5.918, 7.027], [-2.021, 2.07, 7.055], [1.996, 6.029, 7.078], [-1.978, 5.908, 7.109], [-2.019, 10.08, 7.13], [-5.942, 7.956, 8.389], [-1.977, 7.984, 8.494], [-2.098, 3.95, 8.533], [-5.965, 4.049, 8.561], [1.942, 8.08, 8.536], [-0.006, 3.905, 9.608], [0.007, 0.05, 9.767], [-3.984, 8.043, 9.822], [-0.042, 8.044, 9.985], [0.086, 5.792, 11.044], [-3.988, 10.079, 11.194], [-0.324, 10.092, 11.478], [0.156, 2.136, 11.523], [-4.17, 6.313, 11.595], [-2.031, 5.744, 12.315], [2.608, 5.476, 13.55], [-2.376, 10.507, 13.57], [1.924, 7.643, 13.605], [-0.251, 4.461, 13.597], [-3.311, 3.605, 13.611], [-1.023, 6.682, 13.63], [-6.037, 6.654, 13.836], [-3.042, 7.724, 13.91], [-1.175, 1.696, 13.924], [-0.072, 8.768, 13.968], [0.658, 6.542, 14.178], [3.54, 7.435, 14.25], [-2.176, 5.507, 14.273], [-5.302, 4.378, 14.332], [-4.813, 7.884, 15.467], [0.204, 2.869, 15.47], [-1.819, 8.932, 15.536], [-2.818, 1.927, 15.556], [-7.091, 4.659, 15.739], [-4.043, 5.683, 15.766], [1.91, 7.668, 15.897], [-1.042, 6.693, 15.898], [1.181, 4.938, 16.078], [-3.844, 9.956, 16.087], [-1.807, 3.962, 16.087], [-4.831, 2.958, 16.112], [-6.086, 6.729, 16.277], [-3.082, 7.758, 16.312], [-1.103, 1.74, 16.319], [-0.091, 8.761, 16.349], [-0.541, 5.122, 17.74], [-3.548, 4.138, 17.731], [2.451, 6.12, 17.74], [-2.558, 11.14, 17.732], [-1.815, 8.923, 17.988], [-4.809, 7.901, 17.95], [-2.814, 1.917, 17.994], [0.199, 2.896, 17.948], [-5.579, 5.207, 18.258], [3.433, 8.208, 18.277], [-2.579, 6.207, 18.277], [0.427, 7.206, 18.3], [1.174, 4.968, 18.52], [-1.83, 3.98, 18.522], [-3.836, 9.982, 18.524], [-4.84, 2.987, 18.533], [-1.303, 7.392, 19.914], [-4.303, 6.382, 19.909], [1.699, 8.387, 19.92], [0.705, 1.375, 19.914], [-2.56, 11.162, 20.175], [2.447, 6.157, 20.153], [-3.565, 4.159, 20.16], [-0.555, 5.159, 20.144], [1.682, 3.444, 20.451], [-1.32, 2.449, 20.458], [-3.33, 8.459, 20.475], [-0.328, 9.468, 20.489], [0.417, 7.24, 20.705], [-2.584, 6.24, 20.696], [3.418, 8.23, 20.706], [-5.586, 5.229, 20.705]]}, "structure_relaxed_in_r2scan": {"lattice_angstrom": [[4.002, 8.005, 0.0], [-8.005, 4.002, 0.0], [-0.915, 5.185, 38.34]], "species": ["B", "B", "B", "B", "Ta", "Ta", "Ta", "Ta", "Ta", "Ta", "Ta", "Ta", "B", "B", "B", "B", "B", "B", "B", "B", "Ta", "Ta", "Ta", "Ta", "Ta", "Ta", "B", "Ta", "Ta", "B", "B", "Be", "Te", "Te", "Te", "Te", "Te", "Be", "Be", "Be", "Be", "Te", "Te", "Te", "Te", "Te", "Be", "Be", "Be", "Be", "Be", "Te", "Te", "Te", "Te", "Te", "Be", "Be", "Be", "Be", "Be", "Te", "Te", "Te", "Te", "Te", "Be", "Be", "Be", "Be", "Be", "Te", "Te", "Te", "Te", "Te", "Be", "Be", "Be", "Be", "Be", "Te", "Te", "Te", "Te", "Te", "Be", "Be", "Be", "Be", "Be", "Te", "Te", "Te", "Te", "Te", "Be", "Be", "Be", "Be", "Be", "Te", "Te", "Te", "Te", "Te", "Be", "Be", "Be", "Be", "Te", "Te", "Te", "Te", "Te", "Be", "Ta", "Ta", "B", "Ta", "Ta", "B", "Ta", "Ta", "Ta", "Ta", "B", "B", "B", "B", "B", "B", "B", "B", "Ta", "Ta", "Ta", "Ta", "Ta", "Ta", "Ta", "Ta", "B", "B", "B", "B", "B", "B", "B", "B", "Ta", "Ta", "Ta", "Ta", "Ta", "Ta", "Ta", "Ta", "B", "B", "B", "B", "B", "B", "B", "B", "Ta", "Ta", "Ta", "Ta", "Ta", "Ta", "Ta", "Ta", "B", "B", "B", "B"], "cartesian_positions_angstrom": [[-3.126, 10.413, -16.253], [1.87, 5.439, -16.23], [-4.144, 3.401, -16.224], [-1.157, 4.433, -16.206], [-0.398, 2.229, -16.013], [0.61, 9.208, -16.002], [-5.408, 7.212, -16.009], [-2.41, 8.195, -16.0], [2.861, 7.502, -15.782], [-6.162, 4.48, -15.782], [-3.198, 5.482, -15.715], [-0.161, 6.496, -15.65], [-4.429, 9.273, -15.454], [-1.409, 10.248, -15.446], [-2.429, 3.27, -15.414], [0.577, 4.287, -15.4], [0.127, 0.683, -14.204], [1.23, 7.76, -14.181], [-2.025, 6.663, -14.137], [-4.947, 5.642, -14.122], [-3.127, 10.435, -13.87], [1.82, 5.499, -13.805], [-4.171, 3.434, -13.79], [-1.131, 4.484, -13.784], [1.132, 2.692, -13.607], [-0.817, 8.486, -13.503], [2.849, 7.595, -13.491], [-1.868, 1.705, -13.473], [-3.953, 7.716, -13.428], [-6.218, 4.529, -13.473], [-3.213, 5.556, -13.353], [-7.811, 4.374, -12.285], [-0.121, 6.232, -11.544], [-3.996, 2.066, -11.325], [-4.006, 5.938, -11.237], [-3.899, 9.743, -11.229], [-0.186, 2.49, -11.2], [1.905, 6.0, -9.957], [-1.986, 6.009, -9.879], [-2.094, 2.055, -9.76], [-2.006, 9.929, -9.661], [1.995, 4.006, -8.588], [2.004, 7.999, -8.533], [-6.027, 4.024, -8.569], [-2.034, 4.049, -8.424], [-1.955, 7.93, -8.406], [-4.078, 8.031, -7.091], [-3.952, 11.982, -7.101], [0.065, 4.008, -7.097], [-4.099, 4.005, -7.075], [0.043, 7.985, -7.024], [0.005, 10.008, -5.656], [-4.028, 6.015, -5.668], [-4.004, 10.008, -5.659], [0.007, 1.994, -5.685], [0.014, 5.987, -5.644], [2.001, 6.004, -4.245], [-2.001, 2.001, -4.245], [-2.001, 6.004, -4.245], [-2.001, 10.006, -4.245], [-6.004, 6.004, -4.245], [2.001, 8.005, -2.83], [-2.001, 4.002, -2.83], [-2.001, 8.005, -2.83], [-6.004, 4.002, -2.83], [-6.004, 8.005, -2.83], [-4.002, 8.005, -1.415], [0.0, 0.0, -1.415], [0.0, 4.002, -1.415], [0.0, 8.005, -1.415], [-4.002, 4.002, -1.415], [-4.002, 10.006, 0.0], [0.0, 2.001, 0.0], [0.0, 6.004, 0.0], [0.0, 10.006, 0.0], [-4.002, 6.004, 0.0], [-2.001, 6.004, 1.415], [-2.001, 10.006, 1.415], [-6.004, 6.004, 1.415], [2.001, 6.004, 1.415], [-2.001, 2.001, 1.415], [-2.001, 8.005, 2.83], [-6.004, 4.002, 2.83], [-6.004, 8.005, 2.83], [2.001, 8.005, 2.83], [-2.001, 4.002, 2.83], [0.0, 4.002, 4.245], [0.0, 8.005, 4.245], [-4.002, 4.002, 4.245], [-4.002, 8.005, 4.245], [4.002, 8.005, 4.245], [0.015, 6.009, 5.666], [-0.011, 10.012, 5.671], [-3.965, 5.989, 5.655], [-3.993, 10.016, 5.678], [-0.004, 1.997, 5.646], [-5.988, 5.922, 7.019], [-2.0, 2.076, 7.068], [2.008, 6.03, 7.075], [-1.961, 5.911, 7.102], [-2.004, 10.069, 7.12], [-5.927, 7.957, 8.388], [-1.955, 7.978, 8.504], [-2.052, 3.967, 8.548], [-5.951, 4.046, 8.548], [1.964, 8.079, 8.556], [0.039, 3.913, 9.648], [0.036, 0.069, 9.78], [-3.968, 8.037, 9.806], [-0.027, 8.044, 9.99], [0.181, 5.79, 11.091], [-3.963, 10.063, 11.179], [-0.333, 10.147, 11.476], [0.161, 2.12, 11.506], [-4.164, 6.3, 11.575], [-2.029, 5.738, 12.31], [2.595, 5.501, 13.501], [-2.409, 10.52, 13.565], [1.896, 7.662, 13.584], [-0.29, 4.455, 13.595], [-3.364, 3.638, 13.616], [-1.027, 6.677, 13.64], [-6.041, 6.629, 13.825], [-3.039, 7.704, 13.896], [-1.192, 1.698, 13.912], [-0.104, 8.773, 13.938], [0.644, 6.545, 14.2], [3.516, 7.452, 14.231], [-2.212, 5.509, 14.264], [-5.342, 4.388, 14.319], [-4.826, 7.889, 15.449], [0.184, 2.867, 15.459], [-1.829, 8.929, 15.541], [-2.845, 1.923, 15.54], [-7.112, 4.662, 15.717], [-4.062, 5.686, 15.752], [1.891, 7.668, 15.889], [-1.059, 6.691, 15.885], [1.169, 4.946, 16.058], [-3.864, 9.967, 16.059], [-1.817, 3.967, 16.079], [-4.843, 2.97, 16.107], [-6.101, 6.727, 16.274], [-3.095, 7.76, 16.299], [-1.126, 1.74, 16.313], [-0.107, 8.767, 16.33], [-0.549, 5.119, 17.729], [-3.557, 4.136, 17.716], [2.442, 6.116, 17.727], [-2.571, 11.138, 17.714], [-1.83, 8.919, 17.985], [-4.825, 7.893, 17.938], [-2.832, 1.917, 17.985], [0.191, 2.894, 17.938], [-5.591, 5.203, 18.254], [3.416, 8.21, 18.271], [-2.587, 6.21, 18.273], [0.414, 7.213, 18.292], [1.162, 4.967, 18.5], [-1.847, 3.974, 18.504], [-3.845, 9.981, 18.497], [-4.857, 2.986, 18.518], [-1.312, 7.383, 19.909], [-4.316, 6.369, 19.906], [1.693, 8.381, 19.913], [0.699, 1.366, 19.91], [-2.571, 11.147, 20.159], [2.437, 6.141, 20.137], [-3.572, 4.144, 20.146], [-0.561, 5.147, 20.129], [1.672, 3.434, 20.435], [-1.33, 2.441, 20.445], [-3.341, 8.449, 20.459], [-0.339, 9.464, 20.481], [0.408, 7.229, 20.692], [-2.595, 6.226, 20.686], [3.41, 8.222, 20.699], [-5.598, 5.22, 20.698]]}}], "notes_on_the_results": {"notes": ["in cells 1 and 2 the two interfaces together are rich in the semiconductor's anions, as the search could choose among a face's endings and add atoms; a real contact with fewer to draw on could have another barrier", "the search could add or remove atoms at the chemical potentials given, as if from a reservoir, and the interface energy includes what that gained; had the two crystals been their only source, with pure elements left over, the same cells would give 2.80 J/m², or less if those elements reacted in turn"]}, "run_times": ["structure search with the learned potential PET-MAD, 3 runs (178 to 187 atoms): 855 to 1,261 s each on 16 vCPUs (AMD EPYC).", "r²SCAN relaxation in our DFT code, 2 runs (178 to 183 atoms): 229 to 302 s each on 16 vCPUs (AMD EPYC, Intel Xeon).", "r²SCAN single point in our DFT code (183 atoms): 380 s on 60 vCPUs (AMD EPYC).", "r²SCAN single point in our DFT code (178 atoms): 292 s on 16 vCPUs (AMD EPYC)."]}